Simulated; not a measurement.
{"formula": "SrZnOTe", "space_group": "P6_3mc", "property": "phonon spectrum", "method": {"name": "harmonic phonons by finite displacements in r²SCAN", "program": "The DFT code for the forces and phonopy 4.13 for the interpolation, with our own scripts for the force constants and sums", "known_error": "In our tests of r²SCAN on insulators without moments, the highest optical frequency at Γ, without any longitudinal shift, was typically 1.3% from the measured one (91 crystals) and the entropy at 298 K 1.2% (62), with nine in ten within about 6 and 4%, but one soft polar mode was 30% too low."}, "notes": ["The force constants are from frozen waves at 4 distinct wavevectors, on a superlattice that is at least 8 Å across.", "The LO–TO splitting is from Born charges and ε∞ found by perturbation theory with r²SCAN.", "On a superlattice under 10 Å across the displacements may be off by 5% or more, since it has few of the long waves on which they rest.", "The sums over the modes are given whether or not the crystal survives to each temperature, and leave out anharmonicity and thermal expansion.", "An instability between the calculated wavevectors could be missed, as could a weak one to a uniform strain.", "The Debye temperature is that of a Debye spectrum with the same mean frequency, and can lie far from the usual one, which rests on the sound waves.", "The dispersion's lines are in the reciprocal axes of the conventional cell, and run from Γ up to the wave that doubles the primitive cell. A point with * is interpolated, which is least sure for the lowest branches, and can make a real mode imaginary. At ζ = 0 the longitudinal modes have their shift for that direction. On a superlattice under 10 Å across, a low mode with * can be off by half or more, as one was in our test of HfVGe.", "The values leave out spin–orbit coupling.", "The remaining notes are on the crystal's structure and ground state.", "The gap of an oxide of Zn, Cd, In or tetravalent Sn in r²SCAN is often half the real one.", "With spin–orbit coupling a gap in r²SCAN is usually too narrow, so it needn't be nearer the real one than the gap without."], "structure": {"cell": {"a": 4.185, "c": 12.374}, "sites": [["Sr", "2b", "1/3", "2/3", 0], ["Zn", "2a", 0, 0, 0.1993], ["O", "2a", 0, 0, 0.0463], ["Te", "2b", "1/3", "2/3", 0.2878]], "relaxed_in": "r²SCAN", "starting_structure": "a calculated one, made by putting other elements into a structure from the Materials Project or the Crystallography Open Database and relaxing it with the learned potential PET-OMat"}, "values": {"has_imaginary_modes": false, "highest_frequency_cm-1": 584, "optical_frequencies_at_gamma_cm-1": [42, 42, 71, 71, 79, 83, 83, 117, 123, 155, 155, 155, 155, 182, 190, 288, 288, 291, 291, 522, 584], "frequencies_at_zone_boundary_cm-1": {"A": [27, 27, 27, 27, 49, 49, 78, 78, 78, 78, 139, 139, 155, 155, 155, 155, 189, 189, 290, 290, 290, 290, 583, 583], "M": [51, 58, 72, 75, 86, 89, 102, 107, 109, 114, 146, 156, 158, 158, 172, 174, 195, 196, 275, 275, 339, 355, 511, 513], "L": [54, 54, 74, 74, 88, 88, 106, 106, 110, 110, 150, 150, 158, 158, 174, 174, 195, 195, 275, 275, 347, 347, 512, 512]}, "dispersion_cm-1": {"(ζ, 0, 0)": {"ζ = 0": [0, 0, 0, 42, 42, 71, 71, 79, 83, 86, 117, 123, 155, 155, 155, 174, 182, 190, 288, 291, 291, 347, 522, 584], "ζ = 1/8*": [24, 27, 44, 47, 56, 67, 78, 85, 98, 98, 115, 116, 155, 155, 156, 172, 183, 189, 286, 289, 310, 349, 520, 564], "ζ = 1/4*": [42, 48, 51, 68, 71, 82, 90, 93, 108, 114, 123, 125, 156, 157, 160, 169, 186, 190, 282, 283, 332, 352, 516, 534], "ζ = 3/8*": [49, 55, 67, 73, 81, 90, 99, 105, 107, 117, 139, 145, 157, 158, 168, 177, 188, 194, 277, 278, 338, 354, 514, 516], "ζ = 1/2": [51, 58, 72, 75, 86, 89, 102, 107, 109, 114, 146, 156, 158, 158, 172, 174, 195, 196, 275, 275, 339, 355, 511, 513]}, "(ζ, ζ, 0)": {"ζ = 0": [0, 0, 0, 42, 42, 71, 71, 79, 83, 86, 117, 123, 155, 155, 155, 174, 182, 190, 288, 291, 291, 347, 522, 584], "ζ = 1/6*": [55, 57, 61, 68, 69, 82, 102, 102, 106, 113, 127, 128, 160, 160, 163, 167, 187, 188, 284, 285, 332, 350, 515, 527], "ζ = 1/4*": [66, 73, 78, 81, 81, 81, 100, 107, 126, 126, 139, 145, 163, 165, 168, 171, 188, 189, 290, 293, 327, 339, 512, 512], "ζ = 1/3*": [71, 71, 83, 84, 89, 89, 101, 101, 137, 143, 143, 143, 163, 163, 170, 170, 187, 189, 308, 308, 316, 316, 509, 512], "ζ = 1/2": [51, 58, 72, 75, 86, 89, 102, 107, 109, 114, 146, 156, 158, 158, 172, 174, 195, 196, 275, 275, 339, 355, 511, 513]}, "(0, 0, ζ)": {"ζ = 0": [0, 0, 0, 42, 42, 71, 71, 79, 83, 83, 123, 151, 155, 155, 155, 155, 187, 190, 288, 288, 291, 291, 583, 584], "ζ = 1/8*": [7, 7, 13, 41, 41, 72, 72, 76, 83, 83, 124, 150, 155, 155, 155, 155, 187, 190, 288, 288, 291, 291, 583, 584], "ζ = 1/4*": [14, 14, 25, 38, 38, 69, 74, 74, 82, 82, 129, 148, 155, 155, 155, 155, 187, 190, 289, 289, 290, 290, 583, 584], "ζ = 3/8*": [21, 21, 33, 33, 38, 60, 76, 76, 80, 80, 134, 144, 155, 155, 155, 155, 188, 189, 289, 289, 290, 290, 583, 583], "ζ = 1/2": [27, 27, 27, 27, 49, 49, 78, 78, 78, 78, 139, 139, 155, 155, 155, 155, 189, 189, 290, 290, 290, 290, 583, 583]}}, "density_of_states": {"bin_width_cm-1": 40, "percent_of_modes": [1, 18, 22, 15, 19, 0, 2, 7, 8, 0, 0, 0, 6, 2, 0]}, "mean_frequency_cm-1": 184, "mean_frequency_by_element_cm-1": {"Sr": 121, "Zn": 155, "O": 354, "Te": 106}, "debye_temperature_of_the_mean_frequency_K": 353, "widest_gap_cm-1": 154, "branch_groups": [{"branches": 18, "range_cm-1": [0, 196], "kinetic_energy_percent": {"Te": 33, "Sr": 32, "Zn": 32}}, {"branches": 4, "range_cm-1": [275, 355], "kinetic_energy_percent": {"O": 93}}, {"branches": 2, "range_cm-1": [509, 584], "kinetic_energy_percent": {"O": 86, "Zn": 13}}], "zero_point_energy_meV_per_atom": 34.2, "vibrational_free_energy_meV_per_atom": {"50 K": 33, "100 K": 29, "200 K": 8, "298 K": -23, "600 K": -160, "1000 K": -400}, "vibrational_entropy_J_per_K_mol_atoms": {"50 K": 4.6, "100 K": 13.0, "200 K": 25.8, "298 K": 34.6, "600 K": 51.2, "1000 K": 63.8}, "isochoric_heat_capacity_J_per_K_mol_atoms": {"50 K": 8.4, "100 K": 15.6, "200 K": 21.0, "298 K": 22.9, "600 K": 24.4, "1000 K": 24.7}, "isochoric_specific_heat_at_298_K_J_per_g_K": 0.308, "mean_on_site_force_constant_N_per_m": {"Sr": 89, "Zn": 126, "O": 132, "Te": 102}, "rms_displacement_along_one_axis_at_298_K_Å": {"Sr": 0.1, "Zn": 0.11, "O": 0.104, "Te": 0.099}, "rms_displacement_along_one_axis_at_0_K_Å": {"Sr": 0.043, "Zn": 0.048, "O": 0.061, "Te": 0.039}, "rms_displacement_by_axis_at_298_K_Å": {"Sr": {"c": 0.108, "perpendicular to c": 0.096}, "Zn": {"c": 0.102, "perpendicular to c": 0.114}, "O": {"c": 0.1, "perpendicular to c": 0.106}, "Te": {"c": 0.098, "perpendicular to c": 0.1}}}, "ground_state": {"method": "r²SCAN", "program": "dft", "energy_above_hull_meV_per_atom": 12, "magnetic_order": "none"}, "notes_on_the_results": {"notes": ["The optical frequencies at Γ are without the shift of the longitudinal modes, which takes none above the highest.", "The zone's boundary is listed only where a wave doubles the cell. The softest mode there has 44% of its kinetic energy on Te, 28% on Sr and 23% on Zn, and moves the atoms mostly perpendicular to c."]}, "run_times": {"this_property": ["r²SCAN single point (8 atoms, 256 k-points): 19 s on 4 vCPUs (AMD EPYC).", "r²SCAN single point, 28 runs: from 16 s (8 atoms, 256 k-points) to 50 s (16 atoms, 128 k-points) on 16 vCPUs (AMD EPYC), summing to 13 min.", "r²SCAN DFPT permittivity and Born charges with their ground state (8 atoms, 147 k-points, 484-point k-mesh for the density and further k-points of its own for the field's response): 43 s on 16 vCPUs (AMD EPYC).", "phonopy, phonon spectrum and thermal properties from given force constants (8 atoms): 2 s on 4 vCPUs (AMD EPYC).", "phonopy, phonon density of states from given force constants (8 atoms): 2 s on 4 vCPUs (AMD EPYC).", "phonopy, phonon dispersion from given force constants (8 atoms): 1 s on 4 vCPUs (AMD EPYC).", "Together these used 3.7 vCPU-hours."]}}